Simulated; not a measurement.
{"material": "amorphous SiO₂/largely crystalline HfO₂ with an oxide layer of 50% Sn and 50% Sr", "family": "dipole layers between amorphous silica and largely crystalline hafnia", "design": {"dopant": "Sr", "codopant": "Sn", "share": 50}, "added_cations_1e14_per_cm2": {"Sn": 3.63, "Sr": 3.63}, "method": "Learned potentials made this structure. NEP89 quenched the two films, and PET-MAD relaxed them, and then, with every mass set to 25 u, melted the middle of the stack at 5000 K, held it at 3200 K for 4.5 ps, cooled it to 1400 K in 9 ps and then to 100 K, and relaxed it. r²SCAN at 500 eV (PAW, Γ point, dipole correction) then relaxed it for up to 12 steps, towards 0.12 eV/Å. Atoms tagged 0 stayed where the potentials put them, and those tagged 2 moved as one body. The undoped stacks' and crystalline oxides' values were calculated beforehand in the DFT code, with the same PAW files. A threshold shift is the vacuum step of a blank, which is the same stack with a layer of HfO₂, less this stack's.", "check_against_measurements": "This method missed its check: for six elements, differences between mean shifts were 0.32 V off, where 0.25 was allowed and predicting no change gives 0.44. That supports a large change's direction, and not its size. The other quantities are unchecked. No measured shift was compared for Sn. Measured with Sr alone, in other stacks: the most negative of five caps of unknown dose (Kirsch et al., Applied Physics Letters, 2008), whose shifts were 0.25 to 0.6 V in size (Sivasubramani et al., VLSI Symposium 2007).", "limits": "There is no silicon channel, gate metal or fixed charge, and the layer was put at the interface by hand. The potentials have no explicit long-range electrostatics. PET-MAD's energies favour large dipoles more than r²SCAN's do, so it probably exaggerates differences between layers. The slab's free faces can set its gap. The melt's height is fixed by an assumed volume for each oxide, which the added thickness mostly repeats.", "note": "This is one small glass. Its step scatters from glass to glass by 0.6 to 1.2 V, depending on the layer, so only the mean of many is a prediction. A state's shares are as the DFT code divides it among the atoms, and another division would give other shares.", "zero_of_the_shifts": "The blank only adds HfO₂ to HfO₂, which should shift nothing, yet its vacuum step lies 0.26 ± 0.05 V from that of the stack with no layer, for an unknown cause. So the zero of these shifts is unsure by about that much, and those from the blank were mostly more negative than the measured ones.", "threshold_shift_of_all_cells_V": {"mean": -0.624, "standard_error": 0.077, "cells": 123, "mean_from_the_stack_with_no_layer": -0.378}, "r2SCAN": {"vacuum_step_hafnia_less_silica_eV": -1.957, "slab_gap_eV": 2.275, "highest_filled_state_shares": {"O": 0.94, "Si": 0.04, "Hf": 0.0, "Sn": 0.0, "Sr": 0.02}, "lowest_empty_state_shares": {"O": 0.58, "Si": 0.02, "Hf": 0.1, "Sn": 0.28, "Sr": 0.02}, "threshold_shift_V": 0.262, "largest_force_left_eV_per_angstrom": 0.35, "dopants": {"Sn": {"effective_coordination_number": 4.62, "oxygen_bond_angstrom": 2.007, "share_of_its_oxygens_on_Si": 0.28, "share_of_its_oxygens_on_Hf": 0.72}, "Sr": {"effective_coordination_number": 5.46, "oxygen_bond_angstrom": 2.542, "share_of_its_oxygens_on_Si": 0.5, "share_of_its_oxygens_on_Hf": 0.59}}, "Si_O_Si_bridges": 43, "oxygens_on_one_Si": 10, "O_O_bonds": 0}, "structure_from_the_learned_potentials": {"cell_angstrom": [10.5, 10.5, 29.0], "elements": "O O O O O Si Si O O O O O O O Si O O Si O O O Si Si Si Si O O Si O O O Si O Si O O O O O O O Si O O O Si O Si O O Si Si O O Si O Si O O Si Si O O O Si O Si O O Si O Si O O O O Hf Hf O Hf Hf O O O O O O O O Hf O O Hf Hf O Hf O Hf Hf O O O Hf O Hf Hf O Hf O Hf O O O O Hf O Hf Hf O Hf O Hf O Hf O O O O O O O O O O O O O O O Hf Hf Hf O O O O O Sn O Sn O O Sn Sr O O Sr O Sn Sr O O O Sr", "tags": "00010000110000011110000101110100111110010010011010111110110100111001111021121221221111122221212221111121122211212212122211121112221211222121211211111111111111111111", "positions_angstrom": [[8.595, 2.858, 5.078], [7.49, 2.323, 7.389], [4.572, 2.184, 7.673], [4.565, 6.576, 13.438], [8.938, 7.068, 8.33], [7.246, 3.088, 5.98], [4.482, 1.883, 6.084], [7.182, 4.684, 6.262], [7.036, 3.3, 11.694], [2.82, 1.381, 9.24], [0.291, 10.341, 7.743], [3.583, 8.041, 5.627], [9.866, 8.601, 6.037], [5.073, 6.066, 6.191], [10.054, 2.414, 5.681], [9.536, 3.608, 11.723], [2.755, 10.055, 16.34], [3.853, 2.662, 9.057], [3.332, 4.211, 9.467], [5.875, 2.416, 5.4], [7.478, 7.368, 6.228], [3.532, 6.531, 6.231], [8.811, 2.454, 8.311], [6.761, 8.534, 14.784], [6.568, 6.095, 6.765], [8.545, 3.651, 9.31], [1.937, 9.542, 10.17], [5.444, 2.846, 11.609], [2.935, 6.519, 7.751], [3.032, 4.788, 14.604], [10.207, 0.818, 5.343], [3.209, 9.513, 6.214], [5.131, 2.682, 10.059], [0.609, 9.302, 11.17], [3.271, 7.285, 11.289], [4.666, 3.994, 12.467], [9.008, 1.151, 9.225], [2.65, 5.409, 5.417], [6.499, 6.269, 8.386], [4.524, 10.168, 10.06], [4.184, 0.282, 5.839], [2.167, 3.931, 5.958], [1.34, 6.03, 9.663], [8.343, 9.506, 7.856], [10.048, 2.59, 7.291], [7.713, 6.724, 9.438], [5.07, 1.366, 12.21], [9.527, 10.202, 8.753], [8.027, 5.614, 10.61], [0.786, 3.398, 5.254], [4.441, 4.983, 13.753], [3.672, 7.851, 12.784], [9.93, 9.408, 10.052], [6.855, 8.043, 13.237], [1.817, 6.599, 11.114], [2.064, 4.099, 7.592], [3.077, 10.216, 9.269], [5.403, 4.41, 14.963], [1.741, 9.798, 5.619], [8.269, 4.036, 10.84], [8.673, 8.107, 7.061], [3.147, 9.31, 7.816], [0.707, 7.663, 11.562], [2.204, 4.92, 18.958], [7.595, 8.682, 11.881], [3.262, 2.797, 5.553], [2.335, 5.307, 8.663], [7.292, 7.927, 10.429], [6.764, 10.073, 11.586], [5.179, 10.333, 11.544], [0.812, 10.191, 12.462], [0.245, 10.005, 6.153], [3.971, 2.672, 23.855], [6.839, 1.709, 16.434], [9.4, 7.057, 17.909], [1.53, 2.671, 23.915], [9.29, 0.894, 19.704], [2.679, 4.421, 23.49], [9.179, 7.92, 21.901], [1.335, 9.845, 17.693], [0.091, 6.17, 22.391], [9.22, 9.676, 23.851], [0.239, 1.143, 18.277], [5.257, 2.781, 20.167], [7.205, 4.618, 18.306], [9.99, 9.525, 20.158], [1.949, 5.272, 12.024], [9.219, 2.675, 23.854], [6.778, 2.673, 23.908], [2.678, 0.92, 23.489], [6.459, 0.923, 22.09], [10.399, 6.243, 20.183], [7.925, 4.422, 23.482], [3.965, 4.375, 19.738], [1.53, 9.669, 23.914], [0.092, 2.672, 22.385], [9.182, 0.929, 21.897], [10.466, 4.138, 15.763], [3.962, 0.924, 19.851], [8.257, 0.081, 18.245], [1.8, 3.076, 16.757], [4.61, 3.848, 17.751], [2.678, 7.919, 23.491], [1.716, 7.936, 17.978], [0.799, 6.22, 18.235], [5.341, 6.173, 22.381], [6.455, 4.423, 22.091], [7.926, 7.922, 23.483], [7.872, 6.045, 20.368], [8.787, 0.484, 16.382], [3.931, 0.923, 21.903], [10.154, 4.301, 18.17], [6.779, 6.173, 23.907], [3.972, 9.675, 23.861], [8.848, 7.657, 19.838], [3.93, 7.927, 21.904], [5.28, 8.057, 19.322], [7.928, 0.923, 23.481], [1.207, 0.922, 22.099], [0.094, 9.67, 22.384], [5.245, 9.778, 20.296], [1.164, 2.95, 18.684], [2.738, 2.605, 19.84], [5.341, 2.672, 22.382], [10.146, 5.343, 14.085], [2.478, 10.424, 19.215], [10.319, 2.752, 20.283], [1.205, 4.423, 22.104], [1.532, 6.17, 23.922], [3.974, 6.173, 23.858], [5.026, 1.093, 18.162], [6.78, 9.673, 23.909], [4.843, 6.177, 20.039], [9.43, 2.269, 15.748], [9.176, 4.428, 21.898], [3.928, 4.427, 21.901], [9.22, 6.172, 23.862], [7.9, 2.492, 19.508], [1.207, 7.917, 22.102], [4.687, 0.049, 16.445], [5.34, 9.674, 22.385], [8.783, 4.381, 19.797], [9.084, 8.8, 12.343], [6.457, 7.924, 22.092], [4.051, 1.659, 15.361], [7.938, 9.582, 15.204], [4.407, 9.275, 12.51], [0.544, 4.22, 12.787], [8.558, 4.887, 15.964], [6.376, 2.674, 18.165], [5.353, 9.302, 15.076], [0.037, 9.958, 16.097], [7.705, 6.226, 17.134], [3.344, 7.348, 15.955], [4.604, 8.693, 17.66], [7.092, 7.751, 18.634], [1.756, 0.662, 14.312], [2.498, 8.082, 13.858], [3.657, 3.463, 15.994], [10.42, 7.972, 14.037], [6.722, 7.208, 15.753], [1.085, 5.769, 16.35], [0.951, 2.952, 14.17], [7.464, 3.241, 14.55]]}, "structure_after_r2SCAN": {"cell_angstrom": [10.5, 10.5, 29.0], "elements": "O O O O O Si Si O O O O O O O Si O O Si O O O Si Si Si Si O O Si O O O Si O Si O O O O O O O Si O O O Si O Si O O Si Si O O Si O Si O O Si Si O O O Si O Si O O Si O Si O O O O Hf Hf O Hf Hf O O O O O O O O Hf O O Hf Hf O Hf O Hf Hf O O O Hf O Hf Hf O Hf O Hf O O O O Hf O Hf Hf O Hf O Hf O Hf O O O O O O O O O O O O O O O Hf Hf Hf O O O O O Sn O Sn O O Sn Sr O O Sr O Sn Sr O O O Sr", "tags": "00010000110000011110000101110100111110010010011010111110110100111001111021121221221111122221212221111121122211212212122211121112221211222121211211111111111111111111", "positions_angstrom": [[8.595, 2.858, 5.078], [7.49, 2.323, 7.389], [4.572, 2.184, 7.673], [4.725, 6.411, 13.359], [8.938, 7.068, 8.33], [7.246, 3.088, 5.98], [4.482, 1.883, 6.084], [7.182, 4.684, 6.262], [7.021, 3.208, 11.634], [2.818, 1.348, 9.245], [0.291, 10.341, 7.743], [3.583, 8.041, 5.627], [9.866, 8.601, 6.037], [5.073, 6.066, 6.191], [10.054, 2.414, 5.681], [9.4, 3.727, 11.94], [2.767, 9.516, 16.035], [3.834, 2.639, 9.049], [3.33, 4.195, 9.463], [5.875, 2.416, 5.4], [7.478, 7.368, 6.228], [3.532, 6.531, 6.231], [8.811, 2.454, 8.311], [6.951, 8.427, 14.78], [6.568, 6.095, 6.765], [8.672, 3.624, 9.374], [1.929, 9.527, 10.195], [5.435, 2.731, 11.574], [2.935, 6.519, 7.751], [3.309, 4.634, 14.687], [10.207, 0.818, 5.343], [3.209, 9.513, 6.214], [5.116, 2.603, 10.033], [0.588, 9.273, 11.204], [3.384, 7.214, 11.185], [4.631, 3.875, 12.391], [8.988, 1.142, 9.218], [2.65, 5.409, 5.417], [6.499, 6.269, 8.386], [4.521, 10.096, 10.084], [4.184, 0.282, 5.839], [2.167, 3.931, 5.958], [1.33, 6.042, 9.639], [8.343, 9.506, 7.856], [10.048, 2.59, 7.291], [7.711, 6.72, 9.425], [5.071, 1.27, 12.206], [9.527, 10.202, 8.753], [7.954, 5.585, 10.589], [0.786, 3.398, 5.254], [4.628, 4.821, 13.707], [3.799, 7.682, 12.714], [9.951, 9.412, 10.042], [6.978, 7.991, 13.211], [1.892, 6.607, 11.066], [2.064, 4.099, 7.592], [3.073, 10.18, 9.287], [5.673, 4.128, 14.787], [1.741, 9.798, 5.619], [8.237, 4.027, 10.859], [8.673, 8.107, 7.061], [3.147, 9.31, 7.816], [0.767, 7.632, 11.552], [2.499, 4.659, 18.98], [7.668, 8.673, 11.858], [3.262, 2.797, 5.553], [2.335, 5.307, 8.663], [7.338, 7.931, 10.416], [6.811, 10.052, 11.594], [5.208, 10.238, 11.552], [0.874, 10.126, 12.521], [0.245, 10.005, 6.153], [4.229, 2.381, 23.803], [7.345, 1.776, 16.331], [9.659, 6.753, 17.9], [1.787, 2.38, 23.864], [9.573, 0.655, 19.661], [2.937, 4.13, 23.438], [9.437, 7.63, 21.849], [1.497, 9.585, 17.57], [0.348, 5.879, 22.339], [9.478, 9.385, 23.799], [0.595, 0.855, 18.318], [5.552, 2.478, 20.122], [7.498, 4.423, 18.271], [10.256, 9.269, 20.116], [2.036, 5.242, 11.926], [9.477, 2.384, 23.802], [7.036, 2.382, 23.856], [2.936, 0.63, 23.437], [6.717, 0.632, 22.038], [10.626, 5.933, 20.17], [8.183, 4.131, 23.43], [4.247, 4.083, 19.707], [1.787, 9.378, 23.862], [0.35, 2.382, 22.333], [9.439, 0.638, 21.846], [10.773, 4.001, 15.729], [4.4, 0.716, 19.734], [8.532, -0.083, 18.192], [2.085, 2.872, 16.694], [4.918, 3.582, 17.718], [2.936, 7.628, 23.439], [1.855, 7.754, 18.16], [1.088, 5.967, 18.29], [5.598, 5.882, 22.329], [6.712, 4.132, 22.039], [8.183, 7.631, 23.431], [8.125, 5.8, 20.352], [8.958, 0.371, 16.305], [4.189, 0.632, 21.852], [10.465, 4.041, 18.132], [7.036, 5.882, 23.855], [4.23, 9.384, 23.809], [9.076, 7.402, 19.793], [4.188, 7.636, 21.852], [5.513, 7.716, 19.304], [8.186, 0.632, 23.429], [1.465, 0.631, 22.048], [0.352, 9.379, 22.332], [5.448, 9.473, 20.235], [1.476, 2.686, 18.63], [3.044, 2.301, 19.796], [5.599, 2.382, 22.33], [10.427, 5.461, 14.181], [3.166, 10.439, 18.415], [10.621, 2.498, 20.237], [1.463, 4.132, 22.052], [1.789, 5.879, 23.87], [4.232, 5.882, 23.806], [5.576, 0.784, 18.088], [7.037, 9.382, 23.857], [5.148, 5.854, 20.05], [9.92, 2.004, 15.64], [9.434, 4.138, 21.847], [4.185, 4.136, 21.849], [9.478, 5.881, 23.81], [8.2, 2.282, 19.468], [1.465, 7.626, 22.05], [4.579, -0.358, 16.609], [5.598, 9.383, 22.333], [9.082, 4.161, 19.755], [9.179, 8.805, 12.264], [6.714, 7.633, 22.04], [4.182, 1.342, 15.528], [8.11, 9.53, 15.08], [4.523, 9.128, 12.529], [0.567, 4.359, 12.739], [8.824, 4.589, 15.927], [6.737, 2.48, 18.067], [5.538, 9.08, 15.238], [0.159, 9.715, 16.087], [7.996, 5.982, 17.049], [3.363, 7.039, 15.828], [4.691, 8.204, 17.673], [7.336, 7.53, 18.597], [1.717, 0.728, 14.367], [2.576, 7.788, 13.73], [3.977, 3.227, 15.957], [10.523, 8.016, 14.028], [7.168, 7.049, 15.65], [1.415, 5.564, 16.414], [1.116, 3.036, 14.016], [7.823, 3.058, 14.326]]}, "run_times": ["melt and quench of 2 cells with the learned potential PET-MAD, 64 runs (164 atoms): 2,154 to 6,388 s each on 4 vCPUs (AMD EPYC, Intel Xeon).", "r²SCAN relaxation, 127 runs (164 atoms): 113 to 1,072 s each on 16 vCPUs (AMD EPYC, Intel Xeon).", "HSE06 single point, 3 runs (164 atoms): 432 to 1,224 s each on 16 vCPUs (AMD EPYC, Intel Xeon)."]}